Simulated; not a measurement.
{"formula": "Sr6GaN2", "space_group": "C2/m", "property": "relaxed structure and formation energy", "method": {"name": "r²SCAN+rVV10", "program": "dft"}, "notes": ["A learned potential took the relaxation's first steps, and DFT finished it. No distortion of lower symmetry was looked for, except any that an order of spins or orbitals brings, so the crystal may be unstable against one.", "The hull is built from a list of measured and predicted phases of these elements, in the same method. Most of those were relaxed by a learned potential and then loosely by DFT, which in a few left the potential's cell as it was.", "The states at the Fermi level are averaged over about 0.1 eV.", "A label such as Sr1 counts that element's sites, in the structure's order.", "Our list of phases has no other structure of this formula, so none was compared.", "r²SCAN+rVV10 can give a metal moments that are too large, or that the real one lacks, and can choose the wrong order."], "caution": "Some of these results are doubtful; see the notes after them.", "structure": {"cell": {"a": 13.122, "b": 5.312, "c": 9.455, "beta": 118.79}, "sites": [["Sr", "4i", 0.019, 0, 0.6787], ["Sr", "4i", 0.2951, 0, 0.4243], ["Sr", "4i", 0.3339, 0, 0.8808], ["Ga", "2a", 0, 0, 0], ["N", "4i", 0.1785, 0, 0.5872]], "relaxed_in": "r²SCAN+rVV10", "before_relaxation": {"source": "a calculated one from the Alexandria database", "space_group": "C2/m", "cell": {"a": 13.272, "b": 5.39, "c": 9.506, "beta": 119.5}, "sites": [["Sr", "4i", 0.0201, 0, 0.6824], ["Sr", "4i", 0.2946, 0, 0.4251], ["Sr", "4i", 0.3358, 0, 0.8829], ["Ga", "2a", 0, 0, 0], ["N", "4i", 0.1764, 0, 0.584]]}}, "values": {"formation_energy_eV_per_atom": -0.522, "energy_above_hull_meV_per_atom": 76, "cohesive_energy_eV_per_atom": 3.22, "band_gap_eV": 0.0, "states_at_fermi_level_per_eV_per_atom": 0.28, "unenhanced_sommerfeld_coefficient_mJ_per_K2_per_mol_of_atoms": 0.66, "density_g_per_cm3": 3.59, "volume_Å3_per_atom": 32.09, "magnetic_order": "ferromagnetic", "kind_of_order_is_decided_in_this_method": false, "net_moment_μB_per_formula_unit": 0.8, "dimensions_of_bonding": 3, "is_polar": false, "nearest_neighbours_Å": {"Sr–N": 2.53, "Sr–Ga": 3.17}, "neighbours": {"Sr1": "2 N at 2.60 and 2.62 Å (105° apart), 1 Ga at 3.17 Å and 1 Sr at 3.17 Å", "Sr2": "3 N (1 at 2.64 and 2 at 2.69 Å) [SrN₃, flat, with angles of 98 and 162°]", "Sr3": "1 N at 2.53 Å and 2 Ga at 3.27 Å", "Ga": "6 Sr (2 at 3.17 and 4 at 3.27 Å) [octahedron, angles 71 to 109°]", "N": "6 Sr at 2.53 to 2.69 Å [NSr₆ octahedron, angles 75 to 105°]"}, "lowest_mixture_of_other_formulas": [{"formula": "Sr2N", "space_group": "R-3m", "share_of_atoms": 0.667, "formation_energy_eV_per_atom": -0.724, "structure_is_from": "the Materials Project"}, {"formula": "Sr8Ga7", "space_group": "P2_13", "share_of_atoms": 0.238, "formation_energy_eV_per_atom": -0.483, "structure_is_from": "the Materials Project"}, {"formula": "Sr", "share_of_atoms": 0.095}], "energy_above_that_mixture_meV_per_atom": 76}, "notes_on_the_results": {"notes": ["Another state ties with parallel spins, which are shown by convention.", "Through its 2 N, Sr1 shares an edge with 1 Sr, and corners with 8 Sr (Sr–N–Sr 89 to 166°). Through its 3 N, Sr2 shares edges with 2 Sr, and corners with 11 Sr (Sr–N–Sr 90 to 166°). Through its 1 N, Sr3 shares corners with 5 Sr (Sr–N–Sr 89 to 164°). That count leaves out Ga.", "The formation energy is relative to fcc Sr (ferromagnetic in r²SCAN+rVV10, unlike the real metal; the moments lower that metal by about 8 meV per Sr atom), α-Ga and N₂ molecules.", "The magnetic order is undecided, since the lowest states are too close to rank with confidence.", "It has no gap, as the valence and conduction bands overlap, by at least 0.33 eV."], "on_the_method": {"known_error": "On compounds with a large volume per atom in our tests, it missed measured formation enthalpies by 0.06 eV per atom and volumes by 1.7% on average. Its competing phases and elements may have used any of our builds. Put on one zero, their energies agreed within 0.13 meV per atom in nine of ten, but about one magnetic run in fifty ended in another state."}}, "run_times": {"relaxation_and_ground_state": ["The learned potential PET-MAD, first guess at the structure, which DFT may not use (9 atoms): 14 s on 4 vCPUs (AMD EPYC).", "r²SCAN+rVV10 single point (9 atoms, 36 k-points, spin-polarised): 21 s on 4 vCPUs (Intel Xeon).", "r²SCAN+rVV10 single point, 15 runs: from 5 s (9 atoms, 180 k-points, light settings) to 1.7 min (36 atoms, 84 k-points, spin-polarised) on 16 vCPUs, summing to 8.1 min.", "r²SCAN+rVV10 relaxation, 3 runs (spin-polarised): from 2.0 min (9 atoms, 144 k-points, 11 steps) to 17 min (36 atoms, 48 k-points, 9 steps) on 16 vCPUs (Intel Xeon), summing to 24 min.", "r²SCAN+rVV10 single point with band energies, 3 runs (9 atoms, 384 k-points, spin-polarised): from 17 s (bands at 22 k-points) to 28 s (bands at 225 k-points) on 16 vCPUs (AMD EPYC), summing to 68 s.", "Together these used 8.9 vCPU-hours."]}}